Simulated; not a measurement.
{"formula": "ScPt3Ge2", "space_group": "C2/m", "property": "relaxed structure and formation energy", "method": {"name": "r²SCAN", "program": "our DFT code", "known_error": "On alloys and other crystals with few anions or none in our tests, it missed measured formation enthalpies by 0.05 eV per atom and volumes by 1.5% on average. Its competing phases and elements may have used any of our builds. Put on one zero, their energies agreed within 0.13 meV per atom in nine of ten, but about one magnetic run in fifty ended in another state."}, "notes": ["The values with spin–orbit coupling rest on a further run, with no atom moved. All the others leave it out. In our tests on six compounds, our DFT code and VASP differed by 0.01 eV per atom on average in the coupling's effect on the formation energy.", "The hull is built from a list of measured and predicted phases of these elements, in the same method. Most of those were relaxed by a learned potential and then loosely by DFT, which in a few left the potential's cell as it was.", "In our tests the cohesive energies of 22 transition metals missed by 0.4 eV per atom on average, and a compound carries its elements' errors in proportion.", "The states at the Fermi level are averaged over about 0.1 eV.", "A label such as Sc1 counts that element's sites, in the structure's order.", "The formation energy is relative to hcp Sc (ferromagnetic in r²SCAN, unlike the real metal; the moments lower that metal by about 40 meV per Sc atom), fcc Pt and diamond Ge.", "Our list of phases has no other structure of this formula, so none was compared."], "structure": {"cell": {"a": 16.5, "b": 3.879, "c": 9.96, "beta": 106.24}, "sites": [["Sc", "2a", 0, 0, 0], ["Sc", "4i", 0.1486, 0, 0.6822], ["Pt", "2d", 0, 0.5, 0.5], ["Pt", "4i", 0.0377, 0, 0.3257], ["Pt", "4i", 0.2261, 0, 0.3808], ["Pt", "4i", 0.3223, 0, 0.0477], ["Pt", "4i", 0.3964, 0, 0.8248], ["Ge", "4i", 0.1956, 0, 0.1288], ["Ge", "4i", 0.361, 0, 0.5517], ["Ge", "4i", 0.4543, 0, 0.2197]], "relaxed_in": "r²SCAN", "before_relaxation": {"source": "a guess, made by putting other elements into a known structure and scaling its cell", "space_group": "C2/m", "cell": {"a": 16.387, "b": 3.954, "c": 9.948, "beta": 106.75}, "sites": [["Sc", "2a", 0, 0, 0], ["Sc", "4i", 0.1529, 0, 0.6897], ["Pt", "2d", 0, 0.5, 0.5], ["Pt", "4i", 0.0395, 0, 0.329], ["Pt", "4i", 0.2236, 0, 0.3854], ["Pt", "4i", 0.3246, 0, 0.0453], ["Pt", "4i", 0.3861, 0, 0.8123], ["Ge", "4i", 0.1988, 0, 0.1308], ["Ge", "4i", 0.3616, 0, 0.55], ["Ge", "4i", 0.4598, 0, 0.2208]]}}, "values": {"formation_energy_eV_per_atom": -0.769, "energy_above_hull_meV_per_atom": 84, "cohesive_energy_eV_per_atom": 5.57, "band_gap_eV": 0.0, "states_at_fermi_level_per_eV_per_atom": 0.37, "unenhanced_sommerfeld_coefficient_mJ_per_K2_per_mol_of_atoms": 0.87, "density_g_per_cm3": 12.62, "volume_Å3_per_atom": 17.0, "magnetic_order": "none", "formation_energy_with_spin_orbit_eV_per_atom": -0.74, "band_gap_with_spin_orbit_eV": 0.0, "states_at_fermi_level_with_spin_orbit_per_eV_per_atom": 0.37, "dimensions_of_bonding": 3, "is_polar": false, "nearest_neighbours_Å": {"Pt–Ge": 2.36, "Sc–Pt": 2.84, "Sc–Ge": 2.92}, "neighbours": {"Sc1": "6 Pt (4 at 2.84 and 2 at 3.13 Å) and 6 Ge (2 at 3.12 and 4 at 3.17 Å)", "Sc2": "6 Ge (2 at 2.92, 2 at 3.00 and 2 at 3.35 Å) and 7 Pt at 3.03 to 3.25 Å", "Pt1": "4 Ge (2 at 2.49 and 2 at 2.68 Å), 4 Pt at 2.79 Å and 4 Sc at 3.25 Å", "Pt2": "4 Ge (2 at 2.44 and 2 at 2.63 Å), 5 Pt (2 at 2.79, 2 at 2.85 and 1 at 3.00 Å) and 2 Sc at 3.05 and 3.13 Å", "Pt3": "4 Ge (1 at 2.39, 1 at 2.42 and 2 at 2.61 Å), 5 Pt (3 at 3.00 and 2 at 3.12 Å) and 2 Sc at 3.03 Å", "Pt4": "4 Ge (1 at 2.36, 1 at 2.44 and 2 at 2.58 Å), 3 Pt (1 at 2.82 and 2 at 3.01 Å) and 2 Sc at 3.24 Å", "Pt5": "4 Ge (2 at 2.58 and 2 at 2.62 Å), 5 Pt (1 at 2.82, 2 at 2.85 and 2 at 3.12 Å) and 2 Sc at 2.84 Å", "Ge1": "6 Pt (1 at 2.42, 1 at 2.44 and 4 at 2.58 Å) and 3 Sc (1 at 3.12 and 2 at 3.35 Å)", "Ge2": "7 Pt at 2.39 to 2.63 Å and 2 Sc at 3.00 Å", "Ge3": "5 Pt at 2.36 to 2.68 Å and 4 Sc (2 at 2.92 and 2 at 3.17 Å)"}, "shortest_distances_of_other_pairs_Å": {"Ge–Ge": 3.25, "Sc–Sc": 3.88}, "lowest_mixture_of_other_formulas": [{"formula": "ScPt2Ge", "space_group": "Cmcm", "share_of_atoms": 0.667, "formation_energy_eV_per_atom": -1.044, "structure_is_by_analogy": true}, {"formula": "PtGe", "space_group": "Pnma", "share_of_atoms": 0.333, "formation_energy_eV_per_atom": -0.471, "structure_is_from": "the Materials Project"}], "energy_above_that_mixture_meV_per_atom": 84}, "notes_on_the_results": {"notes": ["DFT reaches this structure both by itself and after a learned potential has taken the relaxation's first steps. No distortion of lower symmetry was looked for, except any that an order of spins or orbitals brings, so the crystal may be unstable against one.", "No lower state came from starting with parallel or opposed spins."]}, "run_times": {"relaxation_and_ground_state": ["The learned potential PET-MAD, first guess at the structure, which DFT may not use (18 atoms): 15 s on 4 vCPUs (AMD EPYC).", "Our DFT code, r²SCAN single point, 2 runs (18 atoms, 36 k-points, spin-polarised): 17 to 45 s each on 4 vCPUs.", "Our DFT code, r²SCAN single point, 12 runs: from 5 s (18 atoms, 144 k-points, light settings) to 1.9 min (36 atoms, 72 k-points, spin-polarised, light settings) on 16 vCPUs, summing to 7.8 min.", "Our DFT code, r²SCAN relaxation, 2 runs (18 atoms): 19 s (144 k-points, 8 steps) and 28 s (60 k-points, 6 steps) on 16 vCPUs.", "Our DFT code, r²SCAN single point with band energies (18 atoms, 160 k-points, bands at 241 k-points): 19 s on 16 vCPUs (AMD EPYC).", "Our DFT code, r²SCAN single point with density of states (18 atoms, 60 k-points, 480-point k-mesh for the density of states): 37 s on 16 vCPUs (Intel Xeon).", "Our DFT code, r²SCAN+SOC single point with density of states (18 atoms, 60 k-points, 480-point k-mesh for the density of states): 94 s on 16 vCPUs (Intel Xeon).", "Together these used 3.0 vCPU-hours."]}}